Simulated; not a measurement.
{"formula": "Na2U2O7", "space_group": "C2/m", "property": "band gap", "method": {"name": "HSE06, without phonons or spin–orbit coupling, but for the values that name the coupling", "program": "dft", "known_error": ""}, "notes": ["The change that spin–orbit coupling makes to the gap is from HSE06 made self-consistent with it.", "Coordinates of k are in the reciprocal axes of the conventional cell."], "structure": {"cell": {"a": 12.808, "b": 7.806, "c": 6.902, "beta": 111.59}, "sites": [["Na", "2a", 0, 0, 0], ["Na", "2b", 0, 0.5, 0], ["Na", "4h", 0, 0.2452, 0.5], ["U", "4e", 0.25, 0.25, 0], ["U", "4i", 0.2593, 0, 0.5426], ["O", "4i", 0.1053, 0, 0.4487], ["O", "4i", 0.2889, 0, 0.8987], ["O", "4i", 0.4148, 0, 0.6324], ["O", "8j", 0.0954, 0.21, 0.8904], ["O", "8j", 0.243, 0.2957, 0.6809]], "relaxed_in": "r²SCAN", "starting_structure": "a calculated one from the Materials Project"}, "values": {"band_gap_eV": 3.63, "gap_type": "indirect", "valence_top_at": "Γ", "conduction_bottom_at": "zone-boundary point k = (1, 0, −0.5)", "least_direct_gap_eV": 3.7, "least_direct_gap_at": "zone-boundary point k = (0, 0, 0.5)", "band_gap_with_spin_orbit_eV": 3.1, "least_direct_gap_with_spin_orbit_eV": 3.23}, "ground_state": {"method": "r²SCAN", "program": "dft", "energy_above_hull_meV_per_atom": 0, "band_gap_eV": 2.02, "band_gap_with_spin_orbit_eV": 1.52, "magnetic_order": "none"}, "notes_on_the_results": {"notes": ["A uranyl group also absorbs light from about 2.5 eV (Skrodzki et al., 2018, Sci. Rep. 8, 11629), by an excitation within the group, which a band gap leaves out.", "The remaining notes are on the crystal's structure and ground state.", "The crystal's relaxation began in space group P2_1/c with 44 atoms in the primitive cell, and ended within 0.03 Å of the higher symmetry of space group C2/m."]}, "run_times": {"this_property": ["HSE06 single point with band energies, 2 runs (22 atoms): 61 s (16 k-points, bands at 2 k-points) and 2.0 min (30 k-points, bands at 4 k-points) on 16 vCPUs (Intel Xeon).", "HSE06+SOC single point with band energies (22 atoms, 16 k-points, bands at 2 k-points): 8.1 min on 32 vCPUs (Intel Xeon).", "Together these used 5.1 vCPU-hours."]}}